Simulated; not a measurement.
{"formula": "Cu7Mn11O24", "space_group": "P1", "property": "orbital make-up of the electronic states", "method": {"name": "r²SCAN+U (U = 3 eV on Cu and 1.7 eV on Mn), with Löwdin's projections of the states", "program": "our DFT code", "known_error": "In our tests on eleven compounds of Cr to Ni, VASP's U, which acts on other orbitals than our DFT code's, gave the d states 1 to 9 points more of the valence edge, in one made the lowest empty state another band's, and moved the d states' centre up by up to 0.4 eV and the anion's p down by up to 0.6 in the five where those were compared, while another choice of orbitals often changes a share by 10 to 60% of itself."}, "notes": ["Our DFT code projects the states on free atoms' orbitals, made orthogonal by Löwdin's method, and our own script averages over energy, so counts and shares are approximate.", "A shell's centre is the mean energy of the middle 80% of its filled states, over all its element's atoms, and its marks are the means around their 10% and 90% points. Its count includes its share of the bonds, so a formally empty shell has one too.", "What a shell has below the lowest energy that is counted, as in the 2s bands of N, O and F, is left out, so its count can be short.", "Energies are from the Fermi level, and states are counted down to −12 eV. A shell may have gaps between its marks, so its centre is a mean and needn't be a level. Weight in a distant band can pull a mark far out, and the centre too.", "The U lowers the filled states of the shell that it acts on and raises the empty ones, so these figures depend on its size.", "Densities of states are of both spins, and are converged to about 5%, except beside narrow peaks and in dips. Those at the Fermi level are averaged over about 0.1 eV, so beside a steep edge they take in its tail.", "The rest of the states lies in shells that aren't named, such as most elements' outer s, or in no orbital, as between the atoms. Most metals' empty p shells aren't projected on, so their neighbours' counts and shares take in part of that weight.", "The remaining notes are on the crystal's structure and ground state.", "r²SCAN+U can choose the wrong magnetic order, or give one to a crystal that really has none."], "caution": "The crystal's structure or ground state is in some doubt; see the notes after the results.", "values": {"filled_shells": {"Cu 3d": {"electrons_per_atom": 9.6, "centre_eV": -2.23, "lower_mark_eV": -5.3, "upper_mark_eV": -0.8}, "Mn 3d": {"electrons_per_atom": 4.9, "centre_eV": -4.92, "lower_mark_eV": -7.3, "upper_mark_eV": -2.2}, "O 2p": {"electrons_per_atom": 5.0, "centre_eV": -4.81, "lower_mark_eV": -7.0, "upper_mark_eV": -2.0}}, "states_at_the_fermi_level_per_eV_per_atom": 0.059, "mean_states_per_eV_per_atom_in_ranges_from_the_fermi_level": {"−1.5 to 0 eV": 0.6, "−0.3 to 0 eV": 0.14, "0 to 0.3 eV": 0.085, "0 to 1.5 eV": 0.28}, "shares_at_the_fermi_level_percent": {"Cu 3d": 42, "O 2p": 38, "Mn 3d": 17, "the rest": 3}, "states_at_the_fermi_level_per_eV_per_atom_of_its_element": {"Cu 3d": 0.15, "Mn 3d": 0.038, "O 2p": 0.039}}, "structure": {"cell": {"a": 5.997, "b": 8.201, "c": 10.128, "alpha": 66.09, "beta": 75.98, "gamma": 90.16}, "sites": [["Cu", "1a", 0, 0, 0], ["Cu", "1a", 0.0918, 0.9643, 0.322], ["Cu", "1a", 0.2372, 0.3697, 0.9985], ["Cu", "1a", 0.4189, 0.2934, 0.6667], ["Cu", "1a", 0.6031, 0.7087, 0.3342], ["Cu", "1a", 0.7651, 0.6298, 0.9952], ["Cu", "1a", 0.9113, 0.0482, 0.6671], ["Mn", "1a", 0.0192, 0.5079, 0.4927], ["Mn", "1a", 0.1679, 0.6702, 0.6658], ["Mn", "1a", 0.1892, 0.6716, 0.1577], ["Mn", "1a", 0.3323, 0.8335, 0.8325], ["Mn", "1a", 0.3461, 0.3405, 0.3262], ["Mn", "1a", 0.498, 1.0035, 0.4991], ["Mn", "1a", 0.5027, 1.0025, -0.0011], ["Mn", "1a", 0.6677, 0.6676, 0.6657], ["Mn", "1a", 0.6623, 0.1666, 0.1648], ["Mn", "1a", 0.8314, 0.3328, 0.8337], ["Mn", "1a", 0.8471, 0.338, 0.3245], ["O", "1a", 0.0134, 0.7335, 0.5096], ["O", "1a", 0.0376, 0.2786, 0.4695], ["O", "1a", 0.0527, 0.7607, -0.0081], ["O", "1a", 0.1605, 0.4387, 0.6581], ["O", "1a", 0.1912, 0.4318, 0.1732], ["O", "1a", 0.1761, 0.8962, 0.6787], ["O", "1a", 0.1992, 0.9139, 0.139], ["O", "1a", 0.339, 0.5759, 0.3161], ["O", "1a", 0.3243, 0.6066, 0.8204], ["O", "1a", 0.361, 0.0617, 0.837], ["O", "1a", 0.3717, 0.1051, 0.3253], ["O", "1a", 0.4786, 0.7634, 0.9986], ["O", "1a", 0.4758, 0.7529, 0.5237], ["O", "1a", 0.5001, 0.2471, 0.4834], ["O", "1a", 0.5077, 0.2298, 0.0071], ["O", "1a", 0.6248, 0.9005, 0.6736], ["O", "1a", 0.6518, 0.3969, 0.1846], ["O", "1a", 0.6442, 0.9425, 0.1588], ["O", "1a", 0.6896, 0.4314, 0.6685], ["O", "1a", 0.8042, 0.0853, 0.8583], ["O", "1a", 0.8201, 0.1061, 0.32], ["O", "1a", 0.8616, 0.5854, 0.8058], ["O", "1a", 0.8942, 0.5827, 0.316], ["O", "1a", 0.9462, 0.2407, 1.0089]], "relaxed_in": "r²SCAN+U (U = 3 eV on Cu and 1.7 eV on Mn)", "starting_structure": "a calculated one from the Materials Project"}, "ground_state": {"method": "r²SCAN+U", "program": "our DFT code", "energy_above_hull_meV_per_atom": 24, "magnetic_order": "ferrimagnetic", "kind_of_order_is_decided_in_this_method": false}, "notes_on_the_results": {"notes": ["Within 1.5 eV of the Fermi level the density of states, per eV and atom and averaged over about 0.1 eV, is highest (1.02) at the lower end of that range. Within 1.5 eV of the Fermi level it is lowest (0.059) at the Fermi level.", "The remaining notes are on the crystal's structure and ground state.", "The electrons with a U may settle in several states, and this is the lowest that a search found in this cell.", "The crystal comes out as a metal with its U, which suits insulators: a U favours moments, and an order of charges or orbitals that would open a gap can be missed."]}, "run_times": {"this_property": ["Our DFT code, r²SCAN+U single point with density of states (42 atoms, 120 k-points, 864-point k-mesh for the density of states, spin-polarised): 27 min on 16 vCPUs (AMD EPYC)."]}}